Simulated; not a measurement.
{"material": "amorphous SiO₂/largely crystalline HfO₂ with an oxide layer of 75% Al and 25% Te", "family": "dipole layers between amorphous silica and largely crystalline hafnia", "design": {"dopant": "Al", "codopant": "Te", "share": 25}, "added_cations_1e14_per_cm2": {"Al": 5.44, "Te": 1.81}, "method": "Learned potentials made this structure. NEP89 quenched the two films, and PET-MAD relaxed them, and then, with every mass set to 25 u, melted the middle of the stack at 5000 K, held it at 3200 K for 4.5 ps, cooled it to 1400 K in 9 ps and then to 100 K, and relaxed it. r²SCAN at 500 eV (PAW, Γ point, dipole correction) then relaxed it for up to 12 steps, towards 0.12 eV/Å. Atoms tagged 0 stayed where the potentials put them, and those tagged 2 moved as one body. The undoped stacks' and crystalline oxides' values were calculated beforehand in the DFT code, with the same PAW files. A threshold shift is the vacuum step of a blank, which is the same stack with a layer of HfO₂, less this stack's.", "check_against_measurements": "This method missed its check: for six elements, differences between mean shifts were 0.32 V off, where 0.25 was allowed and predicting no change gives 0.44. That supports a large change's direction, and not its size. The other quantities are unchecked. Measured with Al alone, in other stacks: +40 mV for each 10¹⁴/cm² (Suarez-Segovia et al., IEEE Electron Device Letters), and +0.12 V for 0.56 nm of its oxide (Zheng et al., IEEE Transactions on Electron Devices, 2022). No measured shift was compared for Te.", "limits": "There is no silicon channel, gate metal or fixed charge, and the layer was put at the interface by hand. The potentials have no explicit long-range electrostatics. PET-MAD's energies favour large dipoles more than r²SCAN's do, so it probably exaggerates differences between layers. The slab's free faces can set its gap. The melt's height is fixed by an assumed volume for each oxide, which the added thickness mostly repeats.", "note": "This is one small glass. Its step scatters from glass to glass by 0.6 to 1.2 V, depending on the layer, so only the mean of many is a prediction. A state's shares are as the DFT code divides it among the atoms, and another division would give other shares.", "zero_of_the_shifts": "The blank only adds HfO₂ to HfO₂, which should shift nothing, yet its vacuum step lies 0.26 ± 0.05 V from that of the stack with no layer, for an unknown cause. So the zero of these shifts is unsure by about that much, and those from the blank were mostly more negative than the measured ones. This layer's mean shift is negative from the blank and positive from the stack with no layer, so the calculation doesn't show which way it moves a threshold.", "threshold_shift_of_all_cells_V": {"mean": -0.056, "standard_error": 0.079, "cells": 127, "mean_from_the_stack_with_no_layer": 0.21}, "r2SCAN": {"vacuum_step_hafnia_less_silica_eV": -1.308, "slab_gap_eV": 4.076, "highest_filled_state_shares": {"O": 0.95, "Si": 0.0, "Hf": 0.04, "Al": 0.01, "Te": 0.0}, "lowest_empty_state_shares": {"O": 0.44, "Si": 0.02, "Hf": 0.03, "Al": 0.01, "Te": 0.5}, "threshold_shift_V": -0.074, "largest_force_left_eV_per_angstrom": 0.099, "dopants": {"Al": {"effective_coordination_number": 4.01, "oxygen_bond_angstrom": 1.778, "share_of_its_oxygens_on_Si": 0.29, "share_of_its_oxygens_on_Hf": 0.81}, "Te": {"effective_coordination_number": 2.94, "oxygen_bond_angstrom": 1.889, "share_of_its_oxygens_on_Si": 0.33, "share_of_its_oxygens_on_Hf": 0.33}}, "Si_O_Si_bridges": 43, "oxygens_on_one_Si": 10, "O_O_bonds": 0}, "structure_from_the_learned_potentials": {"cell_angstrom": [10.5, 10.5, 29.0], "elements": "O O O O O O O O Si O Si O O O Si O Si O O Si O Si O O Si Si Si O O O Si O O O Si O Si O O O Si O O O O O O O O Si Si Si Si O Si O O O O Si O O Si O Si O Si O O O Si Si Hf O O Hf Hf O O O O Hf O O O O O Hf O Hf O O O O Hf O O Hf O Hf O Hf O O O O O O Hf O O O O Hf Hf Hf O Hf O O Hf O O O Hf O Hf O O O Hf Hf O O Hf O Hf O O O Hf O Hf O Al O Al O O Te O O O Al O Al Al O O O O O Te Al O", "tags": "001010101101101100101000000111100101010101101000101000101111001110101011212122221212212111121121211212122211222212112122112122122122112111121211111111111111111111111", "positions_angstrom": [[5.346, 7.885, 5.588], [6.791, 5.822, 5.988], [9.114, 9.603, 9.505], [0.037, 2.566, 6.804], [6.294, 4.268, 12.998], [3.437, 4.273, 8.223], [9.022, 5.44, 12.423], [1.665, 0.792, 5.835], [4.111, 8.898, 11.727], [6.772, 8.558, 9.403], [1.586, 2.216, 6.598], [7.24, 4.49, 10.215], [0.645, 8.988, 10.944], [2.336, 8.826, 7.334], [7.554, 9.996, 9.318], [1.903, 3.53, 10.124], [7.77, 0.373, 6.436], [4.191, 5.452, 5.964], [5.554, 2.447, 11.568], [1.474, 7.513, 7.81], [2.86, 4.674, 12.37], [8.383, 5.905, 6.258], [7.542, 0.557, 8.032], [5.347, 9.317, 7.784], [9.937, 8.491, 6.048], [5.214, 8.133, 8.899], [2.143, 9.734, 5.973], [9.56, 6.186, 18.119], [4.979, 8.672, 13.09], [4.438, 8.173, 10.278], [9.633, 9.446, 11.032], [5.153, 6.782, 7.983], [8.458, 3.424, 8.123], [0.469, 3.755, 12.129], [2.932, 2.97, 9.038], [4.228, 10.497, 11.464], [5.375, 6.476, 6.386], [3.98, 3.691, 14.652], [8.534, 5.994, 7.883], [2.712, 8.113, 11.948], [9.028, 3.075, 6.625], [2.866, 2.088, 12.06], [9.827, 4.942, 9.916], [8.937, 9.77, 6.137], [0.791, 6.349, 11.524], [9.098, 7.178, 5.511], [3.725, 9.862, 5.532], [1.899, 6.135, 7.031], [8.07, 2.615, 11.828], [8.52, 4.809, 8.993], [5.228, 7.496, 14.193], [2.922, 4.879, 6.792], [5.168, 9.394, 6.155], [10.449, 7.977, 7.502], [5.62, 3.749, 14.406], [0.84, 8.941, 5.269], [4.143, 6.37, 14.082], [9.559, 0.431, 11.717], [5.627, 7.621, 15.847], [2.053, 3.471, 11.739], [6.382, 10.398, 5.722], [2.355, 1.893, 7.984], [1.527, 7.652, 10.936], [4.054, 2.038, 9.702], [8.054, 1.002, 11.871], [8.192, 1.866, 5.928], [4.209, 1.599, 11.245], [2.261, 3.598, 6.0], [1.841, 7.304, 9.374], [8.988, 4.465, 5.773], [10.267, 5.1, 11.465], [6.777, 3.57, 11.549], [4.058, 2.481, 23.306], [6.946, 5.991, 17.72], [2.769, 4.234, 23.676], [8.144, 6.052, 19.598], [1.392, 4.233, 22.206], [0.27, 9.483, 21.91], [8.05, 5.976, 21.716], [8.044, 9.478, 21.715], [4.187, 2.93, 17.563], [4.054, 9.481, 23.307], [9.99, 9.91, 18.788], [5.523, 5.982, 21.908], [5.208, 7.731, 23.727], [8.883, 2.496, 14.782], [2.796, 9.481, 21.724], [8.114, 2.557, 19.516], [1.55, 6.038, 18.357], [2.936, 2.316, 16.117], [7.074, 2.843, 17.883], [8.014, 7.73, 23.668], [7.374, 0.68, 19.943], [4.222, 0.802, 19.736], [1.391, 7.734, 22.208], [9.928, 2.159, 18.773], [2.763, 0.731, 23.678], [0.475, 7.919, 18.663], [1.79, 7.85, 20.136], [4.06, 5.981, 23.304], [1.811, 2.045, 17.85], [6.643, 4.233, 22.201], [4.401, 9.265, 17.762], [10.455, 7.734, 23.731], [5.21, 4.232, 23.729], [2.766, 7.734, 23.68], [0.055, 7.941, 16.632], [1.665, 4.063, 20.017], [9.303, 9.481, 23.299], [2.8, 5.985, 21.723], [0.272, 2.484, 21.91], [5.519, 9.483, 21.911], [5.984, 2.172, 14.712], [9.305, 2.482, 23.3], [5.566, 7.684, 18.137], [8.222, 9.366, 19.561], [5.206, 0.732, 23.731], [3.133, 2.425, 19.534], [8.013, 0.734, 23.664], [10.453, 0.732, 23.728], [5.638, 4.239, 18.172], [4.249, 7.746, 19.774], [8.016, 4.235, 23.677], [6.812, 7.729, 19.959], [6.636, 0.733, 22.199], [8.047, 2.49, 21.716], [3.26, 9.579, 19.635], [0.275, 5.984, 21.915], [10.457, 4.231, 23.73], [1.654, 0.76, 20.105], [1.39, 0.733, 22.206], [9.304, 5.98, 23.302], [9.286, 4.364, 19.853], [10.402, 4.01, 16.652], [6.639, 7.733, 22.198], [6.799, 4.36, 19.978], [3.135, 5.978, 19.602], [2.57, 8.228, 15.57], [10.445, 7.679, 13.968], [2.798, 2.479, 21.724], [8.71, 7.148, 13.339], [5.52, 2.483, 21.91], [0.27, 4.347, 18.561], [6.15, 4.595, 15.677], [3.027, 5.117, 14.018], [1.882, 9.624, 18.052], [0.629, 0.808, 18.657], [1.425, 2.836, 14.794], [4.438, 6.003, 17.971], [7.592, 1.235, 15.09], [8.478, 6.516, 15.461], [8.683, 8.444, 11.866], [4.21, 4.184, 19.748], [3.041, 9.482, 16.613], [7.774, 8.488, 17.697], [1.098, 7.43, 15.236], [6.783, 6.202, 15.726], [6.696, 6.867, 13.839], [3.27, 0.505, 15.805], [7.516, 0.447, 13.343], [7.155, 0.376, 10.66], [1.525, 5.579, 14.919], [0.026, 4.076, 14.818], [8.923, 7.338, 16.894], [9.429, 7.723, 20.009]]}, "structure_after_r2SCAN": {"cell_angstrom": [10.5, 10.5, 29.0], "elements": "O O O O O O O O Si O Si O O O Si O Si O O Si O Si O O Si Si Si O O O Si O O O Si O Si O O O Si O O O O O O O O Si Si Si Si O Si O O O O Si O O Si O Si O Si O O O Si Si Hf O O Hf Hf O O O O Hf O O O O O Hf O Hf O O O O Hf O O Hf O Hf O Hf O O O O O O Hf O O O O Hf Hf Hf O Hf O O Hf O O O Hf O Hf O O O Hf Hf O O Hf O Hf O O O Hf O Hf O Al O Al O O Te O O O Al O Al Al O O O O O Te Al O", "tags": "001010101101101100101000000111100101010101101000101000101111001110101011212122221212212111121121211212122211222212112122112122122122112111121211111111111111111111111", "positions_angstrom": [[5.346, 7.885, 5.588], [6.791, 5.822, 5.988], [9.171, 9.659, 9.377], [0.037, 2.566, 6.804], [6.51, 4.518, 12.825], [3.437, 4.273, 8.223], [9.116, 5.58, 12.375], [1.665, 0.792, 5.835], [4.158, 9.036, 11.68], [6.772, 8.592, 9.434], [1.586, 2.216, 6.598], [7.252, 4.604, 10.124], [0.83, 9.162, 10.733], [2.336, 8.826, 7.334], [7.588, 10.012, 9.321], [1.921, 3.537, 10.132], [7.77, 0.373, 6.436], [4.191, 5.452, 5.964], [5.668, 2.562, 11.549], [1.474, 7.513, 7.81], [3.005, 4.914, 12.224], [8.383, 5.905, 6.258], [7.542, 0.557, 8.032], [5.347, 9.317, 7.784], [9.937, 8.491, 6.048], [5.214, 8.133, 8.899], [2.143, 9.734, 5.973], [10.08, 6.681, 17.858], [5.176, 8.884, 12.935], [4.405, 8.269, 10.243], [9.821, 9.639, 10.852], [5.153, 6.782, 7.983], [8.458, 3.424, 8.123], [0.611, 3.943, 12.144], [2.932, 2.97, 9.038], [4.225, 10.631, 11.415], [5.375, 6.476, 6.386], [4.353, 4.026, 14.488], [8.534, 5.994, 7.883], [2.772, 8.219, 11.963], [9.028, 3.075, 6.625], [3.024, 2.3, 12.119], [9.862, 4.932, 9.885], [8.937, 9.77, 6.137], [0.778, 6.52, 11.456], [9.098, 7.178, 5.511], [3.725, 9.862, 5.532], [1.899, 6.135, 7.031], [8.201, 2.758, 11.67], [8.52, 4.809, 8.993], [5.562, 7.756, 14.032], [2.922, 4.879, 6.792], [5.168, 9.394, 6.155], [10.449, 7.977, 7.502], [5.984, 4.09, 14.3], [0.84, 8.941, 5.269], [4.537, 6.576, 13.922], [9.765, 0.645, 11.482], [6.005, 7.977, 15.649], [2.185, 3.644, 11.729], [6.382, 10.398, 5.722], [2.355, 1.893, 7.984], [1.619, 7.771, 10.884], [4.108, 2.123, 9.704], [8.254, 1.147, 11.77], [8.192, 1.866, 5.928], [4.3, 1.736, 11.252], [2.261, 3.598, 6.0], [1.919, 7.3, 9.352], [8.988, 4.465, 5.773], [10.331, 5.201, 11.405], [6.88, 3.682, 11.455], [4.671, 2.986, 23.046], [7.444, 6.45, 17.482], [3.382, 4.739, 23.416], [8.686, 6.541, 19.345], [2.005, 4.737, 21.946], [0.883, 9.988, 21.65], [8.663, 6.481, 21.456], [8.657, 9.982, 21.455], [4.674, 3.388, 17.317], [4.667, 9.986, 23.047], [10.51, 10.417, 18.497], [6.136, 6.486, 21.648], [5.821, 8.236, 23.467], [9.314, 2.841, 14.584], [3.409, 9.986, 21.464], [8.664, 3.057, 19.283], [2.086, 6.528, 18.089], [3.381, 2.716, 15.905], [7.602, 3.288, 17.644], [8.627, 8.234, 23.408], [7.936, 1.182, 19.708], [4.78, 1.277, 19.446], [2.004, 8.238, 21.948], [10.476, 2.646, 18.61], [3.376, 1.236, 23.418], [1.017, 8.417, 18.392], [2.349, 8.343, 19.861], [4.673, 6.486, 23.044], [2.299, 2.529, 17.63], [7.256, 4.737, 21.941], [4.902, 9.716, 17.464], [11.068, 8.238, 23.471], [5.823, 4.736, 23.469], [3.379, 8.239, 23.42], [0.539, 8.44, 16.36], [2.259, 4.584, 19.76], [9.916, 9.986, 23.039], [3.413, 6.49, 21.463], [0.885, 2.988, 21.65], [6.132, 9.988, 21.651], [6.416, 2.542, 14.646], [9.918, 2.987, 23.04], [6.077, 8.156, 17.895], [8.765, 9.863, 19.303], [5.819, 1.237, 23.471], [3.695, 2.903, 19.274], [8.626, 1.238, 23.404], [11.066, 1.237, 23.468], [6.162, 4.679, 17.92], [4.809, 8.234, 19.524], [8.629, 4.739, 23.417], [7.379, 8.226, 19.714], [7.249, 1.238, 21.939], [8.66, 2.995, 21.456], [3.803, 10.06, 19.361], [0.888, 6.489, 21.655], [11.07, 4.735, 23.47], [2.224, 1.225, 19.84], [2.002, 1.237, 21.946], [9.917, 6.485, 23.042], [9.86, 4.879, 19.631], [10.729, 4.388, 16.516], [7.252, 8.238, 21.938], [7.378, 4.849, 19.72], [3.678, 6.446, 19.341], [3.031, 8.646, 15.273], [10.823, 7.989, 13.74], [3.411, 2.984, 21.464], [9.074, 7.385, 13.179], [6.133, 2.988, 21.651], [0.815, 4.851, 18.342], [6.552, 4.987, 15.522], [3.338, 5.405, 13.836], [2.402, 10.075, 17.782], [1.147, 1.303, 18.435], [1.812, 3.304, 14.666], [4.958, 6.462, 17.742], [8.029, 1.622, 15.006], [8.898, 6.942, 15.279], [8.89, 8.69, 11.757], [4.789, 4.645, 19.512], [3.522, 9.893, 16.328], [8.262, 8.976, 17.433], [1.543, 7.85, 14.966], [7.214, 6.596, 15.559], [7.05, 7.173, 13.674], [3.717, 0.922, 15.537], [7.88, 0.708, 13.328], [7.281, 0.426, 10.672], [1.903, 5.978, 14.777], [0.376, 4.496, 14.696], [9.415, 7.834, 16.645], [9.985, 8.237, 19.735]]}, "run_times": ["melt and quench of 2 cells with the learned potential PET-MAD, 64 runs (165 atoms): 1,908 to 4,987 s each on 4 vCPUs (AMD EPYC, Intel Xeon).", "r²SCAN relaxation, 128 runs (165 atoms): 108 to 736 s each on 16 vCPUs (AMD EPYC, Intel Xeon).", "HSE06 single point, 4 runs (165 atoms): 373 to 729 s each on 16 vCPUs (AMD EPYC, Intel Xeon)."]}